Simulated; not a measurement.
{"formula": "TlCrRuO6", "space_group": "P312", "property": "effective masses", "method": {"name": "r²SCAN without spin–orbit coupling or phonons, as the bare bands' conductivity masses, averaged over each edge's carriers at 300 K", "program": "The DFT code and BoltzTraP2 26.3.1", "known_error": "We have no test on magnets, whose masses depend strongly on the functional."}, "notes": ["A carrier's mass is the harmonic mean over directions.", "The distance to the next band is the least at one k-point, among the states within 0.1 eV of the edge.", "The masses are averaged over magnetic domains.", "Spin–orbit coupling on its heavy atoms can change the masses markedly.", "The moments are held in their order, which a real crystal may have lost at 300 K. Another order, even of nearly the same energy, can halve or double a heavy mass.", "The remaining notes are on the crystal's structure and ground state.", "The magnetic orders were compared without spin–orbit coupling, which is strong on Ru, and can change which is lowest.", "r²SCAN can choose the wrong magnetic order, or give one to a crystal that really has none."], "caution": "Some of these results are doubtful; see the notes after them.", "values": {"electron_mass_mₑ": 2.8, "electron_masses_by_direction_mₑ": {"in the ab plane": 2.8, "along c": 2.8}, "electron_density_of_states_mass_mₑ": 3.6, "effective_density_of_conduction_states_at_300_K_per_cm3": 1.7e+20, "distance_to_the_next_conduction_band_of_its_spin_eV": 0.42, "hole_mass_mₑ": 2.0, "hole_masses_by_direction_mₑ": {"in the ab plane": 2.1, "along c": 1.9}, "hole_density_of_states_mass_mₑ": 2.5, "effective_density_of_valence_states_at_300_K_per_cm3": 9.8e+19, "distance_to_the_next_valence_band_of_its_spin_eV": 0.12}, "structure": {"cell": {"a": 5.065, "c": 4.73}, "sites": [["Tl", "1a", 0, 0, 0], ["Cr", "1d", "1/3", "2/3", 0.5], ["Ru", "1f", "2/3", "1/3", 0.5], ["O", "6l", 0.3653, -0.0057, 0.7214]], "relaxed_in": "r²SCAN", "starting_structure": "a calculated one from the Alexandria database"}, "ground_state": {"method": "r²SCAN", "program": "dft", "energy_above_hull_meV_per_atom": 76, "magnetic_order": "antiferromagnetic", "kind_of_order_is_decided_in_this_method": false}, "notes_on_the_results": {"notes": ["The gap of these bands, 0.35 eV, is well under HSE06's, 1.75, but HSE06 can overstate the gaps of such compounds, so either may be the nearer.", "The real crystal may be a metal, without these band edges.", "The magnetic cell is twice as large as the crystal's primitive cell. That folds the bands, so the next band can be the same one, brought from another wavevector.", "The remaining notes are on the crystal's structure and ground state.", "The magnetic order is undecided, since the states that were compared may fill their orbitals differently.", "In its magnetic order, a distortion strains the crystal by up to 0.9% and shifts atoms by up to 0.04 Å, which is averaged out in the structure that is given.", "Without a U, the gap in r²SCAN of a compound with moments on an open d shell can be several times too narrow."]}, "run_times": {"this_property": ["r²SCAN single point with band energies, 5 runs (18 atoms, 180 k-points, spin-polarised): from 49 s (bands at 168 k-points) to 2.9 min (bands at 320 k-points) on 16 vCPUs (Intel Xeon), summing to 8.0 min.", "BoltzTraP2, band interpolation and Boltzmann transport (18 atoms, 10 bands, 500 irreducible k-points): 13 s on 4 vCPUs (AMD EPYC).", "Together these used 2.2 vCPU-hours."]}}